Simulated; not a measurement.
{"formula": "Bi2Cu2O2TeSe", "space_group": "P4mm", "property": "electronic permittivity and Born charges", "method": {"name": "HSE06 perturbation theory, with the ions held, on the structure from r²SCAN", "program": "dft", "known_error": "In our tests of HSE06 on 19 crystals without moments, the electronic permittivity was typically 2% from the measured one, and at worst 35% too low."}, "notes": ["The structure's stability wasn't tested in HSE06.", "The remaining notes are on the crystal's structure and ground state.", "r²SCAN puts Cu's and Ag's filled d levels too high, so such a compound's gap is typically 0.6 to 1.1 eV too narrow, and can close.", "With spin–orbit coupling a gap in r²SCAN is usually too narrow, so it needn't be nearer the real one than the gap without."], "caution": "Some of these results are doubtful; see the notes after them.", "structure": {"cell": {"a": 3.973, "c": 9.343}, "sites": [["Bi", "1a", 0, 0, 0], ["Bi", "1b", 0.5, 0.5, 0.2642], ["Cu", "2c", 0.5, 0, 0.6536], ["O", "2c", 0.5, 0, 0.1286], ["Te", "1a", 0, 0, 0.4628], ["Se", "1b", 0.5, 0.5, 0.8128]], "relaxed_in": "r²SCAN", "starting_structure": "a calculated one from the Open Quantum Materials Database"}, "values": {"electronic_permittivity": null, "refractive_index": null, "principal_refractive_indices": null, "birefringence": null, "reflectance_below_the_gap": null, "electronic_polarisability_Å3_per_formula_unit": null, "electronic_permittivity_tensor": null, "born_charges_e": null}, "ground_state": {"method": "r²SCAN", "program": "dft", "energy_above_hull_meV_per_atom": 24, "magnetic_order": "none"}, "notes_on_the_results": {"notes": ["The numbers that follow are only as calculated, and are too unsure to count as results. The response to a field didn't converge with the k-points of our usual mesh, and no finer one was run.", "Electronic permittivity ε∞, with the ions held: 11.91 in the plane of a and b and 10.22 along c, with a mean of 11.35. Well below the gap and above the vibrations, the mean gives a refractive index of 3.368, and the birefringence is 0.253, with the lower index for a field along c.", "Born charges in e, as means over directions: Bi1 +6.22, Bi2 +6.39, Cu +1.17, O −4.36, Te −3.00 (principal values −3.22, −3.22 and −2.58), Se −3.22.", "Where the gap without exact exchange is narrow or closed, as it is here, HSE06's electronic permittivity can be far off.", "Spin–orbit coupling closes the gap in r²SCAN, so these values, which leave it out, may be far off.", "The remaining notes are on the crystal's structure and ground state.", "Spin–orbit coupling takes the ground state's density of states at the Fermi level from 0.00 to 0.03 per eV per atom."]}, "run_times": {"this_property": ["HSE06 single point (8 atoms, 64 k-points): 24 s on 16 vCPUs (AMD EPYC).", "HSE06 DFPT permittivity and Born charges with their ground state (8 atoms, 64 k-points): 5.6 min on 16 vCPUs (AMD EPYC).", "Together these used 95 vCPU-minutes."]}}